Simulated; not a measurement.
{"formula": "TlLa2NpO8", "space_group": "P2/m", "property": "Bader charges", "method": {"name": "r²SCAN, with Bader's analysis of the density", "program": "our DFT code", "known_error": "In our tests on over 100 crystals, our DFT code's and VASP's mean charges of an element differed by 0.01 e in the median, and by about 0.3 e at most, in perchlorates, where our DFT code's match a calculation with all the electrons."}, "notes": ["Sites are numbered by element in the order of the structure's list, and are given only where an element's atoms differ by 0.05 e or more.", "A Bader charge is not an oxidation state: in a salt it's usually smaller, and in an alloy it also counts how the atoms share the space.", "Our own script averages the atoms' charges, and gives any maximum of the density on a bond between two like atoms of a non-metal or metalloid to those atoms.", "The values leave out spin–orbit coupling.", "The remaining notes are on the crystal's structure and ground state.", "Where empty 5f levels set the gap, that in r²SCAN can be far narrower than a hybrid functional's, and we haven't tested it against measurement.", "With spin–orbit coupling a gap in r²SCAN is usually too narrow, so it needn't be nearer the real one than the gap without."], "structure": {"cell": {"a": 4.123, "b": 7.91, "c": 5.481, "beta": 97}, "sites": [["Tl", "1a", 0, 0, 0], ["La", "2l", 0.5, 0.256, 0.5], ["Np", "1b", 0, 0.5, 0], ["O", "2m", 0.3874, 0, 0.255], ["O", "2n", 0.4269, 0.5, 0.221], ["O", "4o", 0.0555, 0.2987, 0.7696]], "relaxed_in": "r²SCAN", "starting_structure": "a calculated one from the Alexandria database"}, "values": {"mean_charges_e": {"Tl": 1.57, "La": 2.21, "Np": 2.9, "O": -1.11}, "charges_of_unlike_sites_e": {"O1": -1.14, "O2": -1.08, "O3": -1.12}, "mean_basin_volumes_Å3": {"Tl": 18.4, "La": 18.1, "Np": 13.2, "O": 13.7}}, "ground_state": {"method": "r²SCAN", "program": "our DFT code", "energy_above_hull_meV_per_atom": 61, "magnetic_order": "none"}, "run_times": {"this_property": ["Our DFT code, r²SCAN single point with Bader charges (12 atoms, 216 k-points): 53 s on 4 vCPUs (Intel Xeon)."]}}